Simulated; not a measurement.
{"formula": "NaTbS2", "space_group": "R-3m", "property": "effective masses", "method": {"name": "r²SCAN without spin–orbit coupling or phonons, as the bare bands' conductivity masses, averaged over each edge's carriers at 300 K", "program": "Our DFT code and BoltzTraP2 26.3.1", "known_error": "We have no test with 4f electrons in the core, and in our tests against HSE06 with spin–orbit coupling, r²SCAN's mean masses were 8% off for the electrons of 12 semiconductors and 13% off for the holes of nine, which were mostly too light."}, "notes": ["A carrier's mass is the harmonic mean over directions.", "The distance to the next band is the least at one k-point, among the states within 0.1 eV of the edge.", "Real 4f levels, which are left out, can lie within the gap, and then take the place of a band edge.", "Spin–orbit coupling splits a degenerate valence top, and can make the holes' density-of-states mass lighter.", "Coordinates of k are in the reciprocal axes of the conventional cell.", "The remaining notes are on the crystal's structure and ground state.", "Tb is calculated as trivalent, with its 4f electrons held in the core, so their moment and levels are left out. Its PAW file is pslibrary's, regenerated with an added f projector that was set by agreement with VASP.", "The gap in r²SCAN is usually too narrow, but the 4f levels that are left out, above all Pr's and Tb's, can really lie inside a wide gap, and make the real one narrower still."], "caution": "The crystal's structure or ground state is in some doubt; see the notes after the results.", "values": {"electron_mass_mₑ": 0.54, "electron_masses_by_direction_mₑ": {"in the ab plane": 0.49, "along c": 0.71}, "electron_density_of_states_mass_mₑ": 1.4, "effective_density_of_conduction_states_at_300_K_per_cm3": 4e+19, "conduction_bottom_at": "zone-boundary point k = (0, 0.5, 1)", "distance_to_the_next_conduction_band_eV": 2.78, "hole_mass_mₑ": 1.1, "hole_masses_by_direction_mₑ": {"in the ab plane": 0.88, "along c": 2.1}, "hole_density_of_states_mass_mₑ": 2.2, "effective_density_of_valence_states_at_300_K_per_cm3": 8.1e+19, "valence_top_at": "Γ", "distance_to_the_next_valence_band_eV": 0.0}, "structure": {"cell": {"a": 3.99, "c": 19.867}, "sites": [["Na", "3a", 0, 0, 0], ["Tb", "3b", 0, 0, 0.5], ["S", "6c", 0, 0, 0.2431]], "relaxed_in": "r²SCAN", "starting_structure": "a calculated one from the Materials Project"}, "ground_state": {"method": "r²SCAN", "program": "our DFT code", "energy_above_hull_meV_per_atom": 0, "magnetic_order_without_4f_moments": "none"}, "notes_on_the_results": {"notes": ["Two bands meet at the valence top.", "The remaining notes are on the crystal's structure and ground state.", "Learned potentials relaxed some other structures of this formula and put them higher, and DFT didn't calculate them, so one may still be lower."]}, "run_times": {"this_property": ["Our DFT code, r²SCAN single point with band energies, 5 runs (4 atoms, 108 k-points): from 5 s (bands at 88 k-points) to 9 s (bands at 320 k-points) on 4 vCPUs (AMD EPYC), summing to 37 s.", "BoltzTraP2, band interpolation and Boltzmann transport (4 atoms, 4 bands, 590 irreducible k-points): 11 s on 4 vCPUs (Intel Xeon).", "Together these used 3.2 vCPU-minutes."]}}